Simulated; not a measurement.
{"formula": "Mg(OH)2", "space_group": "P-3m1", "property": "the electronic and static permittivities, Born charges and optical vibrations at Γ", "method": {"name": "the dielectric response, starting from the crystal as relaxed in HSEsol", "program": "our DFT code", "run_in": "HSEsol", "as_run": ["Our DFT code calculated the response to a field and the vibrations at Γ by perturbation theory in HSEsol, for the relaxed crystal."], "by_quantity": ["birefringence: HSEsol, of the electrons alone, at long wavelengths; in size", "refractive index: HSEsol, of the electrons alone, at long wavelengths"], "in_general": "Perturbation theory gives the electronic permittivity and, except in most magnets, the Born charges. Where it can't take the ground state's functional, another stands in. Harmonic vibrations give the ions' part. Against measurements, r²SCAN's electronic permittivity was typically 5% off (HSE06's 2%), at worst 31% high or 66% low, and the top frequency 3%. Across 120 crystals, r²SCAN's static permittivity was typically 4% off below 20, and 21% above. Our DFT code gives the electrons' response and force constants. A repeat uses VASP. Our own scripts take slopes where runs give only forces or Berry phases, impose symmetry and sum rules, find the modes, and apply Gonze and Lee's formulas."}, "notes": ["Our DFT code calculated the response to a field and the vibrations at Γ by perturbation theory in HSEsol, for the relaxed crystal."], "structure": {"cell": {"a": 3.122, "c": 4.599}, "sites": [["Mg", "1a", 0, 0, 0], ["O", "2d", "1/3", "2/3", 0.2247], ["H", "2d", "1/3", "2/3", 0.4334]], "relaxed_in": "HSEsol", "starting_structure": "a measured one from the Crystallography Open Database"}, "values": {"electronic_permittivity": 2.5, "static_permittivity": 7.4, "refractive_index": 1.581, "birefringence": 0.007, "lowest_optical_vibration_at_Γ_in_cm⁻¹": 289, "highest_vibration_at_Γ_without_the_longitudinal_shift_in_cm⁻¹": 3864, "highest_vibration_at_Γ_with_the_longitudinal_shift_in_cm⁻¹": 3888}, "notes_on_the_results": {"notes": ["Electronic permittivity ε∞, with the ions held: 2.49 in the plane of a and b and 2.51 along c, with a mean of 2.50. Well below the gap and above the vibrations, the mean gives a refractive index of 1.581, and the birefringence is 0.007, with the higher index for a field along c.", "Born charges in e, as means over directions: Mg +2.03, O −1.43, H +0.42.", "Static permittivity, with the ions free and the cell held: 9.06 in the plane of a and b and 4.02 along c, with a mean of 7.38. Of the 4.88 that the ions add to the mean, 2.87 comes from the vibration at 413 cm⁻¹ (kinetic energy 92% H), 1.51 from that at 380 cm⁻¹ (58% Mg and 38% O) and 0.49 from that at 493 cm⁻¹ (58% Mg and 40% O). The polar vibrations' mean frequency, weighted by what each adds and taken over inverse squares, is 408 cm⁻¹.", "Optical vibrations at Γ, without the longitudinal shift, in cm⁻¹: 289 (×2), 380* (×2), 413* (×2), 463, 493*, 867 (×2), 3811, 3864*. Those marked * are infrared-active. The lowest one's kinetic energy is 99% O, and the highest one's 94% H. With the field that a long polar wave brings, the highest frequency in any direction is 3888 cm⁻¹."]}, "run_times": {"this_calculation": ["Our DFT code, HSEsol DFPT Γ-point phonons with their ground state (5 atoms, 288 k-points): 49 s on 16 vCPUs (Intel Xeon).", "Our DFT code, HSEsol single point (5 atoms, 72 k-points): 25 s on 16 vCPUs (Intel Xeon).", "Our DFT code, HSEsol DFPT permittivity and Born charges with their ground state (5 atoms, 72 k-points, 72-point k-mesh for the field's response in a reduced basis, 4×4×4 k-mesh for the exact exchange in that response): 1.9 min on 16 vCPUs (Intel Xeon).", "Together these used 49 vCPU-minutes."]}}